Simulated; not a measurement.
{"formula": "Sr2SnS4", "space_group": "Ama2", "property": "refractive index and optical absorption", "method": {"name": "r²SCAN+rVV10 by independent particles, moved to HSE06's gap, without excitons, local fields, phonons or spin–orbit coupling", "program": "dft", "known_error": "In our tests on 54 crystals with direct gaps over 1.2 eV, it missed the refractive index measured below the gap by 3% on average, while Abbe numbers were about a quarter too high, and absorption near the edge was often only half the measured."}, "notes": ["The onsets share the error of HSE06's gap. In our tests on 150 semiconductors to which it gave 1 to 4 eV, HSE06 missed the measured gap by 0.3 eV on average, and was up to about 1 eV too narrow in ionic ones.", "The remaining notes are on the crystal's structure and ground state.", "The gap in r²SCAN+rVV10 is typically 20 to 30% too narrow, by our tests."], "values": {"refractive_index_at_long_wavelengths": 2.23, "electronic_permittivity": 4.97, "refractive_index_at_589_nm": 2.34, "refractive_index_at_589_nm_by_polarisation": {"along a": 2.33, "along b": 2.3, "along c": 2.38}, "birefringence_at_long_wavelengths": 0.064, "birefringence_at_589_nm": 0.074, "abbe_number": 15, "onset_of_direct_absorption_at_1_per_μm_eV": 3.64, "onset_above_band_gap_eV": 0.03, "onset_of_direct_absorption_at_10_per_μm_eV": 3.89, "direct_absorption_at_589_nm_per_μm": 0, "efficiency_of_an_ideal_solar_cell_0.5_μm_thick_by_direct_absorption_percent": 0.7}, "structure": {"cell": {"a": 9.985, "b": 10.314, "c": 7.267}, "sites": [["Sr", "4a", 0, 0, 0], ["Sr", "4b", 0.25, 0.1912, 0.4606], ["Sn", "4b", 0.25, 0.2773, 0.9727], ["S", "4b", 0.25, 0.0701, 0.8145], ["S", "4b", 0.25, 0.4396, 0.7381], ["S", "8c", 0.0547, 0.2741, 0.165]], "relaxed_in": "r²SCAN+rVV10", "starting_structure": "a measured one from the Crystallography Open Database"}, "ground_state": {"method": "r²SCAN+rVV10", "program": "dft", "energy_above_hull_meV_per_atom": 20, "magnetic_order": "none"}, "notes_on_the_results": {"notes": ["Every transition is moved up by 0.58 eV, which makes the least direct gap 3.62 eV, as in HSE06. That is also its band gap, to within 0.02 eV.", "The transition across r²SCAN+rVV10's least direct gap, at Γ, is allowed: its Kane energy 2|p|²/m is 4.2 eV, as a mean over polarisations (6.4 along a, 6.1 along b and 0.00 along c). That is summed over the 2 transitions within about 0.03 eV of the lowest. Another strong transition lies only 0.07 eV higher, and isn't counted.", "The polarisations' onsets lie close together: their spread, from where one reaches 1 per μm to where all do, is 0.06 eV.", "Up to 11 eV, the mean ε₂, smoothed, has peaks of 5.8 at 4.3 eV and 9.8 at 6.7 eV."]}, "run_times": {"this_property": ["HSE06 single point with band energies (14 atoms, 18 k-points, bands at 2 k-points): 40 s on 16 vCPUs (AMD EPYC).", "r²SCAN+rVV10 single point with independent-particle optics, 2 runs (14 atoms, 48 k-points): 29 s (1 k-point for the optics, 50 empty bands) and 7.0 min (88 empty bands) on 4 vCPUs (AMD EPYC).", "Together these used 41 vCPU-minutes."]}}